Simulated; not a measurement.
{"formula": "BaAgP3O9", "space_group": "P2_12_12_1", "property": "orbital make-up of the electronic states", "method": {"name": "r²SCAN, with Löwdin's projections of the states", "program": "our DFT code", "known_error": "In our tests on 61 crystals, our DFT code and VASP agreed within 0.05 eV on a centre and 1 point on a share nine times in ten, but another choice of orbitals often changes a share by 10 to 60% of itself, and typically moves a centre by 0.1 eV, or by 0.3 for an early metal's d and 0.7 for a metal's p."}, "notes": ["Our DFT code projects the states on free atoms' orbitals, made orthogonal by Löwdin's method, and our own script averages over energy, so counts and shares are approximate.", "A shell's centre is the mean energy of the middle 80% of its filled states, over all its element's atoms, and its marks are the means around their 10% and 90% points. Its count includes its share of the bonds, so a formally empty shell has one too.", "Energies are from the valence-band top, and states are counted down to −12 eV, or −17 for Ba 5p. A shell may have gaps between its marks, so its centre is a mean and needn't be a level. Weight in a distant band can pull a mark far out, and the centre too.", "The shares of the highest filled and the lowest empty state are means over any states that are degenerate with them. Those within 0.3 eV can differ, since a flatter band nearby can outweigh that state.", "The empty d shell of Ba is projected on for the shares, and not for the counts.", "The d shell of Ba is wide enough to take in part of the neighbours' states, so its weight in the filled states can be too high.", "These states are calculated without spin–orbit coupling, which would split Ba 5p.", "The remaining notes are on the crystal's structure and ground state.", "r²SCAN puts Cu's and Ag's filled d levels too high, so such a compound's gap is typically 0.8 to 1.5 eV too narrow, and can close."], "caution": "Some of these results are doubtful; see the notes after them.", "structure": {"cell": {"a": 5.91, "b": 11.113, "c": 12.358}, "sites": [["Ag", "4a", 0.1029, 0.0166, 0.3665], ["Ba", "4a", 0.0958, 0.3904, 0.4187], ["P", "4a", 0.0896, 0.2956, 0.6854], ["P", "4a", 0.1055, 0.6537, 0.6432], ["P", "4a", 0.1113, 0.9138, 0.6317], ["O", "4a", -0.0075, 0.0627, 0.9308], ["O", "4a", 0.0139, 1.001, 0.5526], ["O", "4a", 0.0837, 0.1797, 0.763], ["O", "4a", 0.0766, 0.4021, 0.7732], ["O", "4a", 0.1062, 0.7815, 0.5806], ["O", "4a", 0.1154, 0.7979, 0.886], ["O", "4a", 0.1633, 0.0587, 0.1796], ["O", "4a", 0.1733, 0.3673, 0.1978], ["O", "4a", 0.1886, 0.6994, 0.1287]], "relaxed_in": "r²SCAN", "starting_structure": "a measured one from the Crystallography Open Database"}, "values": {"filled_shells": {"Ag 4d": {"electrons_per_atom": 10.0, "centre_eV": -0.94, "lower_mark_eV": -2.6, "upper_mark_eV": -0.1}, "Ba 5p": {"electrons_per_atom": 6.0, "centre_eV": -11.18, "lower_mark_eV": -11.6, "upper_mark_eV": -9.7}, "P 3p": {"electrons_per_atom": 1.2, "centre_eV": -6.99, "lower_mark_eV": -11.3, "upper_mark_eV": -3.4}, "O 2p": {"electrons_per_atom": 5.0, "centre_eV": -4.27, "lower_mark_eV": -8.6, "upper_mark_eV": -2.1}}, "shares_within_0.3_eV_of_the_valence_band_top_percent": {"Ag 4d": 74, "O 2p": 21, "P 3p": 1, "the rest": 4}, "shares_within_0.3_eV_of_the_conduction_band_bottom_percent": {"O 2p": 5, "P 3p": 1, "the rest": 94}, "shares_of_the_highest_filled_state_percent": {"Ag 4d": 72, "O 2p": 23, "P 3p": 1, "the rest": 4}, "shares_of_the_lowest_empty_state_percent": {"O 2p": 3, "P 3p": 1, "the rest": 96}}, "ground_state": {"method": "r²SCAN", "program": "our DFT code", "energy_above_hull_meV_per_atom": 0, "magnetic_order": "none"}, "notes_on_the_results": {"notes": ["What a shell has below the lowest energy that is counted, as in the 2s bands of N, O and F, is left out, so its count can be short. That limit may run through a band here, so the marks and centres of P 3p may depend on it.", "The highest energy at which Ba 5p holds most of the states is −10.86 eV, and the next band begins 1.40 eV above that.", "The rest of the states lies in shells that aren't named, such as most elements' outer s, or in no orbital, as between the atoms. At the conduction-band bottom it is so large that the named shells are a poor description. Most metals' empty p shells aren't projected on, so their neighbours' counts and shares take in part of that weight."]}, "run_times": {"this_property": ["Our DFT code, r²SCAN single point with density of states, 2 runs (56 atoms, 45 k-points, 250-point k-mesh for the density of states): 4.7 to 5.0 min each on 16 vCPUs (AMD EPYC).", "Of these, the runs added for the analysis of the shells (methods run: r²SCAN) used 81 vCPU-minutes.", "Of these, the runs added for the analysis of the band edges (methods run: r²SCAN) used 75 vCPU-minutes.", "A calculation may also rest on runs that weren't added for it."]}}